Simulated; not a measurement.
{"formula": "Mo2Pd3Pt", "space_group": "Pmm2", "property": "plasma frequency and Fermi velocity", "method": {"name": "r²SCAN", "program": "The DFT code and BoltzTraP2 26.3.1", "known_error": "In our tests on 28 metals, its plasma frequencies missed the measured ones by 13% in the median and were mostly too high, most of all in the magnets Fe and FeSn, at 1.7 and 2.6 times the measured."}, "notes": ["BoltzTraP2 interpolated the bands from 392 irreducible k-points. The sums over the Fermi surface are at 300 K, without spin–orbit coupling. The plasma frequency is Drude's, unscreened. All electrons are taken to have one mean free path λ, which isn't calculated. Correlations that make electrons heavier are left out."], "values": {"plasma_frequency_eV": 5.39, "rms_fermi_velocity_1e5_m_per_s": 4.97, "resistivity_times_mean_free_path_1e-16_ohm_m2": 9.17, "lowest_plasma_frequency_eV": 4.07, "highest_plasma_frequency_eV": 6.79, "resistivity_times_mean_free_path_along_best_axis_1e-16_ohm_m2": 6.09, "resistivity_times_mean_free_path_along_worst_axis_1e-16_ohm_m2": 16.4}, "structure": {"cell": {"a": 2.749, "b": 3.945, "c": 8.233}, "sites": [["Mo", "1a", 0, 0, 0], ["Mo", "1d", 0.5, 0.5, 0.4984], ["Pd", "1a", 0, 0, 0.3358], ["Pd", "1a", 0, 0, 0.6642], ["Pd", "1d", 0.5, 0.5, 0.8305], ["Pt", "1d", 0.5, 0.5, 0.1616]], "relaxed_in": "r²SCAN", "starting_structure": "a calculated one from the Open Quantum Materials Database"}, "ground_state": {"method": "r²SCAN", "program": "dft", "energy_above_hull_meV_per_atom": 3, "magnetic_order": "none"}, "notes_on_the_results": {"notes": ["The plasma frequency is 6.79 eV along a, 4.96 along b and 4.07 along c, with a root mean square of 5.39. On their own k-mesh, these sums have 0.67 states per eV and atom at the Fermi level.", "The resistivity times λ is 6.09 × 10⁻¹⁶ Ω m² along a, 9.84 along b and 16.4 along c, with a harmonic mean of 9.17."]}, "run_times": {"this_property": ["r²SCAN single point with band energies, 2 runs (6 atoms, 480 k-points): 26 s (bands at 153 k-points) and 38 s (bands at 320 k-points) on 4 vCPUs (AMD EPYC).", "r²SCAN single point with band energies (6 atoms, 480 k-points, bands at 392 k-points): 14 s on 16 vCPUs (AMD EPYC).", "BoltzTraP2, band interpolation and Boltzmann transport, 2 runs (6 atoms, 8 bands): 8 s (392 irreducible k-points) and 9 s (153 irreducible k-points) on 4 vCPUs (AMD EPYC).", "Together these used 9.1 vCPU-minutes."]}}